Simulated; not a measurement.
{"formula": "YInO3", "space_group": "P6_3cm", "property": "point defect", "of": {"defect": "In vacancy"}, "method": {"name": "HSE06 supercell at one k-point, with the atoms relaxed from where r²SCAN left them after a search in PBEsol, and corrected for its size, with r²SCAN's changes of energy in a larger supercell of 210 atoms", "program": "VASP 6.6.1, with our DFT code for the band gap and the permittivities, and pydefect 0.10.1 for the correction", "known_error": "This sort of defect wasn't checked systematically, but donors' levels deeper than 0.1 eV were 0.3 eV from measured ones on average, and anion vacancies' 0.5 eV; it binds localised holes less deeply than our study in r²SCAN, by up to 2 eV in the widest gaps; those tests had no larger supercell and no relaxation in the hybrid."}, "notes": ["Charges from +3 to −3 were calculated, in a supercell of 90 atoms whose images lie 10.9 Å apart. There, at one mean-value k-point, away from Γ, VASP relaxed 62 defect structures with PBEsol, and then, with r²SCAN, the best at each charge that the defect held. A relaxation stops, often at its first step in the second functional, once it is predicted to gain under 4 meV more in the first or 8 meV in the second, and that gain is counted. One that runs out of steps may have up to 50 meV left. The size correction (after Kumagai and Oba) uses a static permittivity of 12.5 to 12.7 by axis.", "At a charge of −1 or above, the vacancy's holes can bond the anions around it in many ways. So further starting structures brought those anions together, or moved one towards the empty site. The most promising new structures, if any, were also relaxed in r²SCAN, and count where it finds them clearly lower. A still lower one isn't ruled out.", "Each charge's spin was chosen at a k-point that splits degenerate levels, and in PBEsol unless another came close there, so a higher one may be the true one. Only the nearest neighbours are listed, so longer bonds may be left out.", "The remaining notes are on the crystal's structure and ground state.", "The gap in r²SCAN is typically 20 to 30% too narrow, by our tests."], "caution": "Some of these results are doubtful; see the notes after them.", "values": {"host_band_gap_eV": 3.59, "stable_charges": [3, 1, 0, -1, -2, -3], "transition_levels": [{"charges": "+3/+1", "above_valence_band_eV": 0.87, "below_conduction_band_eV": 2.72}, {"charges": "+1/0", "above_valence_band_eV": 1.2, "below_conduction_band_eV": 2.38}, {"charges": "0/-1", "above_valence_band_eV": 1.72, "below_conduction_band_eV": 1.87}, {"charges": "-1/-2", "above_valence_band_eV": 1.74, "below_conduction_band_eV": 1.85}, {"charges": "-2/-3", "above_valence_band_eV": 2.04, "below_conduction_band_eV": 1.55}]}, "structure": {"cell": {"a": 6.288, "c": 12.27}, "sites": [["Y", "2a", 0, 0, 0], ["Y", "4b", "1/3", "2/3", 0.0356], ["In", "6c", 0.3334, 0, 0.2702], ["O", "2a", 0, 0, 0.3022], ["O", "4b", "1/3", "2/3", 0.2422], ["O", "6c", 0.3059, 0, 0.0991], ["O", "6c", 0.3622, 0, 0.4397]], "relaxed_in": "r²SCAN", "starting_structure": "a measured one from the Crystallography Open Database"}, "ground_state": {"method": "r²SCAN", "program": "our DFT code", "energy_above_hull_meV_per_atom": 4, "magnetic_order": "none"}, "notes_on_the_results": {"notes": ["VASP then relaxed the perfect cell and eight of the defect's structures in HSE06, on the same lattice. The perfect cell's atoms moved by up to 0.01 Å, which gained 0.01 eV, and the defect's structures were given the same moves beforehand. The valence-band top is the perfect cell's highest level, moved by r²SCAN's step from its k-point to the true top. The gap of 3.59 eV is HSE06's by our DFT code on r²SCAN's structure, plus the 0.02 eV by which relaxing widened it at the cell's k-point.", "With r²SCAN, VASP also relaxed the states that are stable or nearly so in a larger supercell, of 210 atoms whose images lie 13.8 Å apart, and corrected them likewise. That changed their energies by −0.09 eV at +3, +0.01 eV at +1, −0.04 eV at 0, −0.01 eV at −2 and +0.06 eV at −3. HSE06 wasn't run in that cell, and its energies at those charges are given the same changes.", "As the Fermi level rises through the gap, the defect's charge goes from +3 to +1, then 0, then −1, then −2, then −3. (+3/+1) lies 0.87 eV above the valence-band top and 2.72 eV below the conduction-band bottom. It takes more than one electron at once (negative U), and there the charge +2 lies 0.18 eV higher. (+1/0) lies 1.20 eV above the valence-band top and 2.38 eV below the conduction-band bottom. (0/−1) lies 1.72 eV above the valence-band top and 1.87 eV below the conduction-band bottom. (−1/−2) lies 1.74 eV above the valence-band top and 1.85 eV below the conduction-band bottom. (−2/−3) lies 2.04 eV above the valence-band top and 1.55 eV below the conduction-band bottom.", "Counting from the valence-band top, the study from r²SCAN's energies, in HSE06's gap of 3.57 eV on r²SCAN's structure, has (+3/+1) unsettled at 0.79 eV; (+1/0) at 1.18 eV; (0/−2) unsettled at 1.49 eV; (−2/−3) at 2.27 eV. That study's energy at a charge of −2 isn't plain r²SCAN's, whose self-interaction tends to spread a carrier. The trapped hole's energy is taken from its orbital, as calculated in the same structure without that carrier. Not all of that study's levels are settled.", "At a charge of −3, its 5 nearest O (at first 2.08 to 2.13 Å away) move about 0.25 Å outwards. At a charge of −2, with one unpaired electron and 81% of the atoms' spin on one O, its 5 nearest O (at first 2.08 to 2.13 Å away) move about 0.2 Å outwards. At a charge of −1, with two unpaired electrons and 82% of the atoms' spin on two O, its 5 nearest O (at first 2.08 to 2.13 Å away) move about 0.15 Å outwards. At a charge of 0, with one unpaired electron and 92% of the atoms' spin on two O, one O atom nearby moves 1.2 Å, and then has 1 O at 1.33 Å, while one other O atom moves 0.6 Å. At a charge of +1, with two unpaired electrons and 88% of the atoms' spin on three O, one O atom nearby moves 1.3 Å, and then has 1 O at 1.32 Å.", "The defect's own relaxation in HSE06 gained 0.11 eV at +3, 0.25 eV at +2, 0.05 eV at +1, 0.07 eV at 0, 0.04 eV at −1, 0.03 eV at −2 and 0.03 eV at −3. With self-interaction taken out, the study in r²SCAN traps a hole 2.27 eV from the valence-band top, at a charge of −2. Methods can differ by half an eV or more on such a carrier, even on one structure.", "At a charge of −1 the defect can capture an electron from the conduction-band bottom, which frees 1.85 eV. Its luminescence isn't settled, since the run at a charge of −2 with the atoms held didn't finish.", "In r²SCAN another spin lay about as low at a charge of +3. The hybrid wasn't run with that spin, so such a charge may be more stable than it seems here.", "The charge −1 is stable by only 0.01 eV, which is within this method's error, so it may not be stable at all. HSE06 often makes so wide a gap too narrow, by a few tenths of an eV or, in the widest, by over 2 eV, so levels may lie further from one edge or both than is given, and one just inside the true gap may be missed.", "The remaining notes are on the crystal's structure and ground state.", "Learned potentials relaxed some other structures of this formula and put them higher, and DFT didn't calculate them, so one may still be lower."]}, "run_times": {"this_property": ["Our DFT code, r²SCAN single point (30 atoms, 32 k-points): 22 s on 4 vCPUs (Intel Xeon 6975P-C).", "Our DFT code, HSE06 single point with band energies (30 atoms, 32 k-points, bands at 3 k-points): 97 s on 16 vCPUs (AMD EPYC).", "Our DFT code, r²SCAN single point with band energies (30 atoms, 75 k-points, bands at 4 k-points): 42 s on 4 vCPUs (Intel Xeon Platinum 8488C).", "Our DFT code, r²SCAN DFPT Γ-point phonons, permittivity and Born charges with their ground state (30 atoms, 75 k-points, further k-points of its own for the field's response): 14 min on 4 vCPUs (Intel Xeon Platinum 8375C).", "pydefect, finite-size charge corrections, 86 runs: 1 to 5 s each on 4 vCPUs, summing to 3.7 min.", "Its runs, timed or not, include those on the perfect crystal, and the semilocal search for the defect's structures."]}}